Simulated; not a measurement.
{"material": "amorphous SiO₂/largely crystalline HfO₂ with an oxide layer of 75% Nb and 25% Ta", "family": "dipole layers between amorphous silica and largely crystalline hafnia", "design": {"dopant": "Ta", "codopant": "Nb", "share": 75}, "added_cations_1e14_per_cm2": {"Nb": 5.44, "Ta": 1.81}, "method": "Learned potentials made this structure. NEP89 quenched the two films, and PET-MAD relaxed them, and then, with every mass set to 25 u, melted the middle of the stack at 5000 K, held it at 3200 K for 4.5 ps, cooled it to 1400 K in 9 ps and then to 100 K, and relaxed it. r²SCAN at 500 eV (PAW, Γ point, dipole correction) then relaxed it for up to 12 steps, towards 0.12 eV/Å. Atoms tagged 0 stayed where the potentials put them, and those tagged 2 moved as one body. The undoped stacks' and crystalline oxides' values were calculated beforehand in the DFT code, with the same PAW files. A threshold shift is the vacuum step of a blank, which is the same stack with a layer of HfO₂, less this stack's.", "check_against_measurements": "This method missed its check: for six elements, differences between mean shifts were 0.32 V off, where 0.25 was allowed and predicting no change gives 0.44. That supports a large change's direction, and not its size. The other quantities are unchecked. No measured shift was compared for Nb.", "limits": "There is no silicon channel, gate metal or fixed charge, and the layer was put at the interface by hand. The potentials have no explicit long-range electrostatics. PET-MAD's energies favour large dipoles more than r²SCAN's do, so it probably exaggerates differences between layers. The slab's free faces can set its gap. The melt's height is fixed by an assumed volume for each oxide, which the added thickness mostly repeats.", "note": "This is one small glass. Its step scatters from glass to glass by 0.6 to 1.2 V, depending on the layer, so only the mean of many is a prediction. A state's shares are as the DFT code divides it among the atoms, and another division would give other shares.", "zero_of_the_shifts": "The blank only adds HfO₂ to HfO₂, which should shift nothing, yet its vacuum step lies 0.26 ± 0.05 V from that of the stack with no layer, for an unknown cause. So the zero of these shifts is unsure by about that much, and those from the blank were mostly more negative than the measured ones.", "threshold_shift_of_all_cells_V": {"mean": -0.292, "standard_error": 0.065, "cells": 128, "mean_from_the_stack_with_no_layer": -0.027}, "r2SCAN": {"vacuum_step_hafnia_less_silica_eV": -1.562, "slab_gap_eV": 3.33, "highest_filled_state_shares": {"O": 0.93, "Si": 0.0, "Hf": 0.05, "Nb": 0.01, "Ta": 0.0}, "lowest_empty_state_shares": {"O": 0.31, "Si": 0.0, "Hf": 0.07, "Nb": 0.62, "Ta": 0.0}, "threshold_shift_V": 0.788, "largest_force_left_eV_per_angstrom": 0.08, "dopants": {"Nb": {"effective_coordination_number": 4.98, "oxygen_bond_angstrom": 1.936, "share_of_its_oxygens_on_Si": 0.23, "share_of_its_oxygens_on_Hf": 0.46}, "Ta": {"effective_coordination_number": 5.28, "oxygen_bond_angstrom": 1.942, "share_of_its_oxygens_on_Si": 0.18, "share_of_its_oxygens_on_Hf": 0.36}}, "Si_O_Si_bridges": 44, "oxygens_on_one_Si": 8, "O_O_bonds": 0}, "structure_from_the_learned_potentials": {"cell_angstrom": [10.5, 10.5, 30.0], "elements": "O O O O O O Si O O O O Si O Si O O O O O O Si Si O O O Si O O Si Si O O Si O O O Si Si O O O Si O Si O Si O O O O O Si Si Si O O Si Si O Si O Si O Si O O O Si O O O Si O O O Hf O O O Hf Hf Hf O O O Hf Hf O O O O O O O O O O O Hf O O Hf O Hf O Hf O O Hf Hf O O Hf O O Hf Hf Hf O O O O O Hf Hf Hf O O O O O O Hf O O O Hf Hf O O Hf Hf O O O O O Nb O O O O Nb O Nb Ta O O O Ta Nb Nb Nb O O O O O O O O O", "tags": "1000110101101101010001000110101111010011010010111001100011011011001000101211222212112122121222211111122121122121211221122221211112122112111222121111111111111111111111111111", "positions_angstrom": [[0.025, 6.048, 12.726], [0.661, 9.747, 8.308], [6.392, 0.08, 6.044], [7.056, 6.276, 7.933], [9.258, 1.324, 12.059], [6.594, 4.941, 10.082], [3.548, 4.322, 8.555], [0.385, 3.48, 12.269], [1.014, 5.761, 5.686], [1.962, 9.303, 10.792], [6.419, 8.993, 13.207], [2.032, 4.522, 5.984], [7.035, 7.578, 10.632], [6.993, 9.132, 10.052], [0.21, 8.219, 6.19], [8.657, 1.984, 9.565], [8.786, 9.761, 7.033], [3.608, 5.277, 9.827], [6.623, 9.384, 8.458], [3.448, 2.837, 9.203], [7.683, 5.137, 8.864], [5.263, 9.765, 12.372], [4.848, 4.446, 7.586], [6.923, 8.059, 6.108], [3.56, 4.6, 5.333], [10.303, 6.328, 9.703], [4.997, 6.228, 11.728], [0.083, 6.417, 8.097], [1.532, 10.258, 9.584], [8.781, 2.547, 8.058], [8.398, 9.967, 10.356], [2.504, 5.253, 12.242], [2.276, 9.388, 12.385], [5.125, 0.845, 12.768], [0.452, 0.403, 5.93], [0.805, 5.227, 10.33], [10.4, 6.648, 6.487], [6.131, 1.59, 6.611], [3.849, 8.996, 12.583], [9.005, 8.285, 13.118], [1.228, 3.154, 5.536], [0.938, 4.961, 11.934], [7.602, 1.926, 7.17], [0.953, 1.858, 6.497], [10.294, 7.635, 10.72], [5.069, 4.354, 5.979], [8.827, 5.746, 9.835], [5.748, 9.811, 10.829], [8.223, 0.672, 17.992], [2.431, 1.623, 7.106], [10.278, 2.245, 7.551], [9.876, 2.459, 13.039], [9.305, 0.83, 10.525], [3.51, 1.493, 8.298], [5.62, 2.829, 5.659], [5.017, 1.381, 7.764], [7.794, 8.891, 14.046], [6.569, 6.115, 11.289], [8.871, 6.285, 6.0], [3.892, 5.088, 11.421], [0.41, 0.772, 10.203], [7.275, 6.494, 6.342], [7.291, 5.583, 12.676], [10.327, 7.629, 12.385], [2.263, 4.556, 7.596], [8.531, 4.134, 7.926], [0.815, 7.462, 15.935], [10.399, 9.663, 6.863], [6.222, 5.468, 5.587], [3.064, 0.186, 9.108], [1.141, 8.386, 12.969], [7.186, 9.444, 6.923], [1.763, 2.275, 16.578], [4.017, 10.22, 24.655], [0.155, 1.79, 14.293], [9.34, 0.476, 19.698], [9.254, 2.573, 22.654], [7.514, 7.78, 24.61], [7.519, 10.222, 24.658], [5.765, 3.821, 24.238], [5.782, 2.054, 20.443], [7.516, 1.162, 23.132], [8.049, 10.328, 14.814], [2.296, 5.273, 19.107], [4.015, 2.527, 24.605], [1.167, 9.067, 17.23], [4.02, 6.407, 23.132], [9.267, 0.043, 22.844], [9.082, 5.7, 14.934], [4.014, 4.97, 24.663], [4.983, 7.595, 16.944], [2.26, 2.567, 22.652], [0.52, 4.967, 24.667], [9.262, 7.821, 22.652], [5.769, 0.044, 22.84], [8.712, 6.692, 17.59], [1.874, 10.223, 15.79], [5.928, 3.401, 14.293], [4.551, 1.671, 17.104], [7.086, 3.84, 20.489], [7.577, 1.098, 20.996], [5.769, 9.072, 24.23], [5.762, 2.57, 22.649], [2.207, 0.59, 20.058], [7.515, 4.972, 24.667], [9.432, 7.06, 19.762], [9.227, 2.541, 19.244], [0.51, 2.525, 24.608], [9.264, 3.822, 24.242], [6.61, 8.73, 20.742], [5.768, 5.291, 22.848], [7.377, 6.682, 20.954], [7.516, 6.41, 23.137], [5.676, 10.17, 19.734], [2.581, 9.239, 20.486], [2.27, 9.069, 24.23], [0.52, 6.404, 23.135], [9.308, 3.677, 20.855], [6.405, 5.392, 18.324], [2.276, 7.816, 22.645], [7.509, 2.528, 24.61], [4.024, 7.778, 24.603], [9.268, 5.294, 22.855], [5.727, 5.509, 20.237], [4.016, 1.158, 23.13], [7.695, 3.67, 18.228], [9.069, 5.113, 19.464], [7.53, 8.055, 15.45], [0.527, 6.77, 20.991], [0.525, 7.775, 24.602], [3.566, 0.443, 18.327], [2.268, 5.289, 22.845], [9.267, 9.073, 24.235], [0.401, 1.051, 21.003], [8.575, 9.012, 20.114], [0.518, 10.216, 24.661], [2.237, 7.4, 19.961], [2.566, 4.225, 20.811], [3.767, 6.132, 21.013], [2.265, 0.041, 22.841], [0.516, 1.157, 23.135], [2.266, 3.82, 24.238], [6.08, 2.383, 18.414], [5.769, 7.819, 22.645], [2.958, 8.388, 18.136], [2.745, 2.89, 13.843], [5.318, 7.666, 19.667], [4.841, 9.187, 18.198], [2.136, 0.329, 13.109], [0.549, 7.576, 18.67], [5.635, 10.387, 16.91], [7.866, 3.827, 16.334], [10.102, 6.189, 16.382], [3.88, 3.653, 17.251], [4.535, 2.505, 13.442], [2.11, 3.72, 17.743], [4.076, 1.429, 15.223], [6.993, 8.607, 17.932], [8.618, 3.274, 13.612], [7.514, 4.585, 14.375], [7.941, 9.858, 16.718], [6.628, 6.829, 16.852], [1.922, 1.322, 14.792], [0.633, 10.454, 18.732], [2.143, 2.701, 19.366], [0.628, 4.094, 21.195], [9.632, 9.252, 16.872], [0.635, 4.744, 16.968], [4.491, 3.638, 11.892], [4.575, 3.8, 20.424], [3.972, 1.272, 21.032], [6.307, 5.788, 15.389]]}, "structure_after_r2SCAN": {"cell_angstrom": [10.5, 10.5, 30.0], "elements": "O O O O O O Si O O O O Si O Si O O O O O O Si Si O O O Si O O Si Si O O Si O O O Si Si O O O Si O Si O Si O O O O O Si Si Si O O Si Si O Si O Si O Si O O O Si O O O Si O O O Hf O O O Hf Hf Hf O O O Hf Hf O O O O O O O O O O O Hf O O Hf O Hf O Hf O O Hf Hf O O Hf O O Hf Hf Hf O O O O O Hf Hf Hf O O O O O O Hf O O O Hf Hf O O Hf Hf O O O O O Nb O O O O Nb O Nb Ta O O O Ta Nb Nb Nb O O O O O O O O O", "tags": "1000110101101101010001000110101111010011010010111001100011011011001000101211222212112122121222211111122121122121211221122221211112122112111222121111111111111111111111111111", "positions_angstrom": [[0.079, 6.068, 12.68], [0.661, 9.747, 8.308], [6.392, 0.08, 6.044], [7.056, 6.276, 7.933], [9.267, 1.347, 12.044], [6.58, 4.952, 10.061], [3.548, 4.322, 8.555], [0.451, 3.486, 12.2], [1.014, 5.761, 5.686], [2.004, 9.229, 10.728], [6.449, 9.027, 13.103], [2.032, 4.522, 5.984], [7.073, 7.596, 10.578], [6.998, 9.145, 10.031], [0.21, 8.219, 6.19], [8.676, 1.986, 9.564], [8.786, 9.761, 7.033], [3.618, 5.331, 9.784], [6.623, 9.384, 8.458], [3.448, 2.837, 9.203], [7.683, 5.137, 8.864], [5.269, 9.79, 12.299], [4.848, 4.446, 7.586], [6.923, 8.059, 6.108], [3.56, 4.6, 5.333], [10.306, 6.315, 9.687], [5.016, 6.304, 11.689], [0.083, 6.417, 8.097], [1.541, 10.236, 9.573], [8.781, 2.547, 8.058], [8.389, 9.98, 10.365], [2.546, 5.293, 12.204], [2.296, 9.4, 12.317], [5.19, 0.885, 12.635], [0.452, 0.403, 5.93], [0.836, 5.23, 10.29], [10.4, 6.648, 6.487], [6.131, 1.59, 6.611], [3.864, 9.038, 12.578], [9.044, 8.33, 13.014], [1.228, 3.154, 5.536], [0.988, 4.974, 11.888], [7.602, 1.926, 7.17], [0.953, 1.858, 6.497], [10.309, 7.64, 10.669], [5.069, 4.354, 5.979], [8.835, 5.721, 9.846], [5.705, 9.787, 10.75], [8.28, 0.809, 17.794], [2.431, 1.623, 7.106], [10.278, 2.245, 7.551], [9.921, 2.496, 12.976], [9.314, 0.828, 10.519], [3.51, 1.493, 8.298], [5.62, 2.829, 5.659], [5.017, 1.381, 7.764], [7.842, 8.971, 13.907], [6.579, 6.158, 11.227], [8.871, 6.285, 6.0], [3.926, 5.155, 11.368], [0.42, 0.727, 10.23], [7.275, 6.494, 6.342], [7.338, 5.65, 12.586], [10.366, 7.645, 12.325], [2.263, 4.556, 7.596], [8.531, 4.134, 7.926], [0.852, 7.596, 15.709], [10.399, 9.663, 6.863], [6.222, 5.468, 5.587], [3.064, 0.186, 9.108], [1.164, 8.414, 12.923], [7.186, 9.444, 6.923], [1.888, 2.356, 16.394], [4.121, 10.34, 24.412], [0.187, 1.838, 14.242], [9.454, 0.589, 19.45], [9.357, 2.694, 22.41], [7.617, 7.9, 24.366], [7.623, 10.343, 24.414], [5.868, 3.941, 23.994], [5.874, 2.158, 20.22], [7.62, 1.283, 22.889], [8.082, 10.42, 14.64], [2.396, 5.396, 18.864], [4.118, 2.647, 24.361], [1.246, 9.172, 17.006], [4.123, 6.528, 22.888], [9.37, 0.164, 22.6], [9.108, 5.837, 14.816], [4.117, 5.091, 24.42], [5.091, 7.752, 16.716], [2.363, 2.687, 22.409], [0.623, 5.087, 24.424], [9.365, 7.941, 22.409], [5.872, 0.164, 22.597], [8.77, 6.836, 17.427], [2.039, 10.291, 15.6], [6.005, 3.452, 14.187], [4.624, 1.783, 16.9], [7.186, 3.95, 20.256], [7.68, 1.223, 20.759], [5.872, 9.192, 23.986], [5.866, 2.691, 22.406], [2.299, 0.714, 19.832], [7.618, 5.092, 24.424], [9.524, 7.178, 19.543], [9.35, 2.661, 19.011], [0.613, 2.645, 24.365], [9.367, 3.942, 23.999], [6.716, 8.836, 20.458], [5.872, 5.412, 22.604], [7.485, 6.799, 20.703], [7.62, 6.531, 22.894], [5.743, 10.284, 19.522], [2.657, 9.359, 20.231], [2.374, 9.189, 23.987], [0.624, 6.525, 22.892], [9.437, 3.783, 20.623], [6.488, 5.487, 18.129], [2.379, 7.936, 22.402], [7.612, 2.649, 24.367], [4.127, 7.898, 24.36], [9.371, 5.415, 22.612], [5.82, 5.612, 20.025], [4.12, 1.278, 22.887], [7.78, 3.762, 18.057], [9.187, 5.225, 19.259], [7.604, 8.156, 15.318], [0.634, 6.891, 20.754], [0.628, 7.896, 24.359], [3.644, 0.552, 18.107], [2.372, 5.409, 22.602], [9.371, 9.194, 23.992], [0.494, 1.185, 20.768], [8.7, 9.137, 19.886], [0.621, 10.336, 24.418], [2.33, 7.508, 19.724], [2.666, 4.345, 20.573], [3.853, 6.252, 20.774], [2.368, 0.161, 22.598], [0.619, 1.277, 22.891], [2.369, 3.941, 23.994], [6.153, 2.489, 18.202], [5.873, 7.94, 22.402], [3.049, 8.485, 17.909], [2.813, 2.913, 13.646], [5.382, 7.768, 19.442], [4.903, 9.302, 17.984], [2.121, 0.388, 12.928], [0.635, 7.663, 18.418], [5.719, 10.506, 16.7], [7.939, 3.953, 16.17], [10.177, 6.32, 16.222], [3.983, 3.783, 17.011], [4.632, 2.552, 13.302], [2.217, 3.846, 17.508], [4.155, 1.499, 15.034], [7.068, 8.725, 17.802], [8.692, 3.369, 13.516], [7.57, 4.665, 14.263], [7.991, 9.972, 16.548], [6.714, 6.921, 16.673], [1.991, 1.394, 14.609], [0.735, 10.583, 18.496], [2.243, 2.83, 19.138], [0.737, 4.224, 21.0], [9.703, 9.408, 16.687], [0.745, 4.862, 16.711], [4.564, 3.709, 11.787], [4.67, 3.91, 20.207], [4.062, 1.388, 20.796], [6.322, 5.882, 15.233]]}, "run_times": ["melt and quench of 2 cells with the learned potential PET-MAD, 64 runs (172 atoms): 2,526 to 6,703 s each on 4 vCPUs (AMD EPYC, Intel Xeon).", "r²SCAN relaxation, 128 runs (172 atoms): 105 to 1,336 s each on 16 vCPUs (AMD EPYC, Intel Xeon).", "HSE06 single point, 4 runs (172 atoms): 536 to 884 s each on 16 vCPUs (AMD EPYC)."]}